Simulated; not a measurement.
{"formula": "Ti4Ni2Ga5", "space_group": "P2/m", "property": "plasma frequency and Fermi velocity", "method": {"name": "r²SCAN", "program": "The DFT code and BoltzTraP2 26.3.1", "known_error": "In our tests on 28 metals, its plasma frequencies missed the measured ones by 13% in the median and were mostly too high, most of all in the magnets Fe and FeSn, at 1.7 and 2.6 times the measured."}, "notes": ["BoltzTraP2 interpolated the bands from 1320 irreducible k-points. The sums over the Fermi surface are at 300 K, without spin–orbit coupling. The plasma frequency is Drude's, unscreened. All electrons are taken to have one mean free path λ, which isn't calculated. Correlations that make electrons heavier are left out.", "These are the figures of the magnetic order that is given, and can change much with that order."], "caution": "The crystal's structure or ground state is in some doubt; see the notes after the results.", "values": {"plasma_frequency_eV": 2.57, "rms_fermi_velocity_1e5_m_per_s": 2.96, "resistivity_times_mean_free_path_1e-16_ohm_m2": 24.0, "lowest_plasma_frequency_eV": 1.73, "highest_plasma_frequency_eV": 3.59, "resistivity_times_mean_free_path_along_best_axis_1e-16_ohm_m2": 13.0, "resistivity_times_mean_free_path_along_worst_axis_1e-16_ohm_m2": 48.7}, "structure": {"cell": {"a": 6.639, "b": 2.887, "c": 8.522, "beta": 94.5}, "sites": [["Ti", "2m", 0.2542, 0, 0.5557], ["Ti", "2m", 0.3297, 0, 0.1262], ["Ni", "2n", 0.4324, 0.5, 0.3617], ["Ga", "1b", 0, 0.5, 0], ["Ga", "2n", 0.0547, 0.5, 0.3116], ["Ga", "2n", 0.32, 0.5, 0.8425]], "relaxed_in": "r²SCAN", "starting_structure": "a calculated one from the Alexandria database"}, "ground_state": {"method": "r²SCAN", "program": "dft", "energy_above_hull_meV_per_atom": 60, "magnetic_order": "antiferromagnetic"}, "notes_on_the_results": {"notes": ["The plasma frequency is 3.59 eV along b, 1.98 at 21° from [10−1] and 1.73 at 7° from [101], with a root mean square of 2.57. On their own k-mesh, these sums have 0.43 states per eV and atom at the Fermi level.", "The resistivity times λ is 13.0 × 10⁻¹⁶ Ω m² along b, 35.9 at 14° from [10−1] and 48.7 along [101], with a harmonic mean of 24.0.", "The remaining notes are on the crystal's structure and ground state.", "Only some starts reach its moments, and DFT often gives such a metal moments that the real one lacks, so this one's may not be real."]}, "run_times": {"this_property": ["r²SCAN single point with band energies, 10 runs (22 atoms, 270 k-points, spin-polarised): from 74 s (bands at 234 k-points) to 3.7 min (bands at 320 k-points) on 16 vCPUs, summing to 22 min.", "BoltzTraP2, band interpolation and Boltzmann transport, 4 runs (22 atoms, 22 bands): from 4 s (72 irreducible k-points) to 10 s (1,320 irreducible k-points) on 4 vCPUs (Intel Xeon), summing to 23 s.", "Together these used 5.8 vCPU-hours."]}}